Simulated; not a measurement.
{"formula": "Ba2DyOsO6", "space_group": "Fm-3m", "property": "band gap", "method": {"name": "HSE06, without phonons or spin–orbit coupling", "program": "our DFT code", "known_error": "In our one test on a magnet of a 4d or 5d metal HSE06's gap was about 2 eV wider than the measured one, and in 44 magnetic insulators of 3d metals it missed by 0.7 eV on average."}, "notes": ["Whether the gap is direct is judged in the zone of the magnetic cell, which is twice as large as the crystal's primitive cell and folds its bands.", "Real 4f levels can lie within the gap, and absorb light below it.", "Spin–orbit coupling, which is left out, may change this gap.", "The remaining notes are on the crystal's structure and ground state.", "Dy is calculated as trivalent, with its 4f electrons held in the core, so their moment and levels are left out. Its PAW file is pslibrary's, regenerated with an added f projector that was set by agreement with VASP.", "The ground state's values with spin–orbit coupling are our DFT code's without it, plus the changes that VASP finds in r²SCAN, since our DFT code can't add it with our PAW files that hold 4f electrons in the core.", "The magnetic orders were compared without spin–orbit coupling, which is strong on Os, and can change which is lowest.", "r²SCAN can choose the wrong magnetic order, or give one to a crystal that really has none."], "values": {"band_gap_eV": 1.88, "gap_type": "indirect", "least_direct_gap_eV": 2.15, "band_gap_with_spin_orbit_eV": null}, "structure": {"cell": {"a": 8.372}, "sites": [["Ba", "8c", 0.25, 0.25, 0.25], ["Dy", "4a", 0, 0, 0], ["Os", "4b", 0.5, 0.5, 0.5], ["O", "24e", 0.2653, 0, 0]], "relaxed_in": "r²SCAN", "starting_structure": "a calculated one from the Open Quantum Materials Database"}, "ground_state": {"method": "r²SCAN", "program": "our DFT code", "energy_above_hull_meV_per_atom": 0, "band_gap_eV": 0.71, "band_gap_with_spin_orbit_eV": 0.71, "magnetic_order_without_4f_moments": "antiferromagnetic"}, "notes_on_the_results": {"notes": ["HSE06 with spin–orbit coupling isn't set up here for magnets. The change that the coupling makes in VASP's r²SCAN would leave a gap of 1.88 eV, but what it does to this partly filled shell there needn't hold in HSE06."]}, "run_times": {"this_property": ["Our DFT code, HSE06 single point (20 atoms, 32 k-points, spin-polarised): 2.5 min on 16 vCPUs (Intel Xeon)."]}}